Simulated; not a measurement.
{"formula": "AcSiS3", "space_group": "P2_1/c", "property": "Bader charges", "method": {"name": "r²SCAN+rVV10, with Bader's analysis of the density", "program": "our DFT code", "known_error": "In our tests on over 100 crystals, our DFT code's and VASP's mean charges of an element differed by 0.01 e in the median, and by about 0.3 e at most, in perchlorates, where our DFT code's match a calculation with all the electrons."}, "notes": ["A Bader charge is not an oxidation state: in a salt it's usually smaller, and in an alloy it also counts how the atoms share the space.", "Our own script averages the atoms' charges, and gives any maximum of the density on a bond between two like atoms of a non-metal or metalloid to those atoms.", "The values leave out spin–orbit coupling.", "The remaining notes are on the crystal's structure and ground state.", "The gap in r²SCAN+rVV10 is typically 20 to 30% too narrow, by our tests."], "structure": {"cell": {"a": 6.661, "b": 7.821, "c": 11.32, "beta": 123.9}, "sites": [["Ac", "4e", 0.2041, 0.122, 0.249], ["Si", "4e", 0.1408, 0.6017, 0.0674], ["S", "4e", 0.0709, 0.1904, 0.9356], ["S", "4e", 0.2958, 0.6829, 0.9558], ["S", "4e", 0.3852, 0.0041, 0.7704]], "relaxed_in": "r²SCAN+rVV10", "starting_structure": "a calculated one from the Alexandria database"}, "values": {"mean_charges_e": {"Ac": 2.14, "Si": 2.0, "S": -1.38}, "mean_basin_volumes_Å3": {"Ac": 24.1, "Si": 8.2, "S": 30.0}}, "ground_state": {"method": "r²SCAN+rVV10", "program": "our DFT code", "energy_above_hull_meV_per_atom": 0, "magnetic_order": "none"}, "run_times": {"this_property": ["Our DFT code, r²SCAN+rVV10 single point with Bader charges (20 atoms, 80 k-points): 39 s on 16 vCPUs (Intel Xeon)."]}}